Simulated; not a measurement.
{"formula": "SbO2", "space_group": "Pna2_1", "property": "relaxed structure and ground state", "method": {"name": "AM05", "program": "VASP 6.6.1", "in_general": "The crystal is relaxed with density functional theory in VASP, a plane-wave PAW code, using AM05, a GGA functional, with spin. DFT starts from a learned potential's guess (PET-MAD or PET-OMat) where that lies near the starting structure, and from the starting structure too where the guess goes far. A few collinear magnetic orders are tried wherever a moment survives, and the relaxation keeps the starting symmetry unless such an order lowers it. All this is at 0 K, for perfectly ordered crystals, without zero-point energy, spin–orbit coupling, a Hubbard U or long-range dispersion forces. VASP gives the energies, forces and stresses, and our own optimiser moves the atoms and the cell, with the stress corrected for the finite cutoff.", "caveats": ["This is the usual orthorhombic Sb₂O₄. An early report has it as cubic."]}, "structure": {"cell": {"a": 5.496, "b": 4.857, "c": 11.838}, "sites": [["Sb", "4a", 0.0208, 0.0355, 0], ["Sb", "4a", 0.132, 0.5013, 0.2484], ["O", "4a", 0.0785, 0.7974, 0.8077], ["O", "4a", 0.1541, 0.6668, 0.4061], ["O", "4a", 0.147, 0.2919, 0.6889], ["O", "4a", 0.1824, 0.3395, 0.0939]], "relaxed_in": "AM05", "starting_structure": "a measured one from the Crystallography Open Database", "before_relaxation": {"space_group": "Pna2_1", "cell": {"a": 5.434, "b": 4.809, "c": 11.779}, "sites": [["Sb", "4a", 0.0225, 0.0358, 0], ["Sb", "4a", 0.1273, 0.5008, 0.2483], ["O", "4a", 0.0822, 0.7979, 0.8052], ["O", "4a", 0.1482, 0.668, 0.4076], ["O", "4a", 0.1512, 0.2946, 0.6912], ["O", "4a", 0.1825, 0.3428, 0.0952]]}}, "values": {"volume_Å3_per_atom": 13.17, "density_g_per_cm3": 6.46, "band_gap_eV": 2.06, "least_direct_gap_eV": 2.07, "magnetic_order": "none"}, "measured": ["Measured at an unlisted temperature: a = 5.434 Å, b = 4.809 Å and c = 11.779 Å (Amador et al., Inorganic Chemistry, 1988; COD 9012516). The relaxed volume is 2.7% larger. In the measured cell, the relaxed fractional coordinates put every atom within 0.04 Å of its measured place."], "notes_on_the_results": {"notes": ["Relaxed SbO₂: space group Pna2_1, 24 atoms in the primitive cell, 13.17 Å³ per atom, 6.46 g/cm³", "Neighbours: Sb1 has 6 O (4 at 2.05 to 2.25, 1 at 2.57 and 1 at 2.89 Å) [1 more O at 3.12 Å]. Sb2 has 6 O at 1.96 to 2.04 Å [SbO₆ octahedron, angles 80 to 100°]. O1 has 3 Sb (1 at 1.98, 1 at 2.00 and 1 at 2.57 Å, the nearest two 135° apart). O2 has 3 Sb (1 at 2.04, 1 at 2.06 and 1 at 2.20 Å). O3 has 3 Sb (1 at 1.96, 1 at 1.99 and 1 at 2.89 Å, the nearest two 135° apart). O4 has 3 Sb (1 at 2.01, 1 at 2.05 and 1 at 2.25 Å). The shortest Sb–Sb distance is 3.45 Å.", "Elemental O couldn't be calculated in AM05, so there is no formation energy.", "Magnetism: no moments survive from a start with parallel spins.", "Band gap (AM05): 2.06 eV, indirect, from Γ to a point near k = (0, 0, 0.33). At their nearest, the two edges' k-points lie 0.18 Å⁻¹ apart. The least direct gap is 2.07 eV, at a point near k = (0, 0, 0.22). Here k is in the reciprocal axes of the conventional cell."]}, "run_times": {"this_calculation": ["VASP, AM05 single point, 2 runs (24 atoms): 1.8 min (18 k-points, spin-polarised, light settings) and 2.9 min (60 k-points) on 32 vCPUs (AMD EPYC).", "The learned potential PET-OMat, finite-difference Hessian to precondition DFT's relaxation (24 atoms): 10 s on 4 vCPUs (Intel Xeon).", "VASP, AM05 relaxation (24 atoms, 18 k-points, 4 steps): 3.1 min on 32 vCPUs (Intel Xeon).", "VASP, AM05 single point with band energies (24 atoms, 36 k-points, bands at 83 k-points): 8.3 min on 32 vCPUs (AMD EPYC).", "Together these used 8.6 vCPU-hours."]}}